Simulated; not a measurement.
{"formula": "Ni3RhIr2", "space_group": "Fddd", "property": "Mössbauer parameters", "of": {"nucleus": "193Ir"}, "method": {"name": "r²SCAN", "program": "dft", "known_error": "These runs use the DFT code's usual PAW data, as the ground state did."}, "notes": ["The hyperfine field rests on the calculated magnetic order, leaves out its orbital and dipolar parts, which can be as large, and isn't given as a value. It has hardly been tested at this nucleus, and may be several times off.", "Spin–orbit coupling is left out, which can move the gradients at and beside Ir. In our tests it moved some heavy elements' by next to nothing, and Bi's in Bi₂Se₃ by over half.", "The gradients are those of the magnetic state, whose order, uneven filling of the orbitals or slight distortion can give a site a gradient or an asymmetry that the structure's symmetry forbids.", "Where the asymmetry is near 1, the signs and Vzz's axis say little."], "caution": "The crystal's structure or ground state is in some doubt; see the notes after the results.", "structure": {"origin_choice": 2, "cell": {"a": 5.131, "b": 7.477, "c": 15.393}, "sites": [["Ni", "8a", 0.125, 0.125, 0.125], ["Ni", "16g", 0.125, 0.125, 0.4576], ["Rh", "8b", 0.125, 0.125, 0.625], ["Ir", "16g", 0.125, 0.125, 0.2902]], "relaxed_in": "r²SCAN", "starting_structure": "a calculated one from the Alexandria database"}, "values": {"sites": {"Ir": {"isomer_shift_mm_per_s": 0.89, "quadrupole_splitting_mm_per_s": 0.11, "Vzz_1e21_V_per_m2": 0.63, "asymmetry": 0.97, "contact_hyperfine_field_T": null}}}, "ground_state": {"method": "r²SCAN", "program": "dft", "energy_above_hull_meV_per_atom": 11, "magnetic_order": "ferromagnetic", "kind_of_order_is_decided_in_this_method": false}, "notes_on_the_results": {"notes": ["The parameters are for atoms at rest. Velocities are for the γ ray of 73 keV. The splitting has the sign of eQVzz, for the ground level's tabulated quadrupole moment Q of +751 mb (Stone, IAEA, INDC(NDS)-0833, 2021).", "At Ir the asymmetry is so near 1 that the quadrupole splitting and Vzz have no sign.", "At Ir the calculation gives a contact hyperfine field of −10.5 T, counted as positive along the crystal's net spin moment.", "By Löwdin's projections in the DFT code, Ir's d orbitals hold 7.92 electrons, and dxy + dx²−y² − (dxz + dyz)/2 − dz² is +0.08, with z along the axis of Vzz. These counts move charge from anions to cations, so they compare only between sites with like neighbours, and to about 0.03 electron. A positive imbalance makes Vzz more positive, but uneven p orbitals, which aren't counted, often outweigh it.", "The isomer shift is against Ir metal, from the density at the nucleus by a straight line that is fitted to the measured shifts of 7 sites. So few sites make the known error itself unsure, and five of them are complex ions, which we calculated in salts of our own choice.", "The remaining notes are on the crystal's structure and ground state.", "The magnetic order is undecided, since the lowest states are too close to rank with confidence. DFT often gives a metal weak moments that the real one lacks, so this one's may not be real."]}, "run_times": {"this_property": ["r²SCAN single point with electric field gradients (12 atoms, 1,296 k-points, spin-polarised): 1.9 min on 16 vCPUs (Intel Xeon).", "r²SCAN single point with electric field gradients on a coarser k-mesh as a check (12 atoms, 720 k-points, spin-polarised): 58 s on 16 vCPUs (Intel Xeon).", "r²SCAN single point (12 atoms, 720 k-points, spin-polarised): 1.9 min on 16 vCPUs (AMD EPYC).", "Together these used 77 vCPU-minutes."]}}